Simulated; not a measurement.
{"formula": "Bi3Ga5O12", "space_group": "Ia-3d", "property": "point defect", "of": {"defect": "O vacancy"}, "method": {"name": "r²SCAN supercell at one k-point, searched from several starting structures in PBEsol, corrected for its size, and set against HSE06's band edges", "program": "VASP 6.6.1, with our DFT code for the band edges and the permittivity, and pydefect 0.10.1 for the correction", "known_error": "Seven anion vacancies' levels were 0.6 eV from measured ones on average; formation energies were 0.5 eV off for Schottky and Frenkel pairs, nearly all in halides, and a like calculation of neutral oxygen vacancies was 0.8 eV off."}, "notes": ["Charges from +2 to 0 were calculated, in a supercell of 80 atoms whose images lie 10.9 Å apart. There, at one mean-value k-point, away from Γ, VASP relaxed eight defect structures with PBEsol, and then, with r²SCAN, the best at each charge that the defect held. A relaxation stops, often at its first step in the second functional, once it is predicted to gain under 4 meV more in the first or 8 meV in the second, and that gain is counted. One that runs out of steps may have up to 50 meV left. The size correction (after Kumagai and Oba) uses a static permittivity of 54.", "Only the nearest neighbours are listed, so longer bonds may be left out. In such a compound of Bi, HSE06's gap may be too wide as well as too narrow, and the levels' depths err with it. The edges' error also passes into the formation energies of charged states, and of those with a shallow or localised carrier.", "The remaining notes are on the crystal's structure and ground state.", "With spin–orbit coupling a gap in r²SCAN is usually too narrow, so it needn't be nearer the real one than the gap without."], "caution": "Some of these results are doubtful; see the notes after them.", "structure": {"cell": {"a": 12.534}, "sites": [["Bi", "24c", 0.125, 0, 0.25], ["Ga", "16a", 0, 0, 0], ["Ga", "24d", 0.375, 0, 0.25], ["O", "96h", 0.0311, 0.0514, 0.6478]], "relaxed_in": "r²SCAN", "starting_structure": "a calculated one from the Alexandria database"}, "values": {"host_band_gap_eV": 4.41, "stable_charges": [2, 0], "further_charges_may_be_stable": true, "transition_levels": [{"charges": "+2/0", "above_valence_band_eV": 2.13, "below_conduction_band_eV": 2.28}], "formation_energy_with_fermi_level_at_valence_band_top_eV": {"+2": -1.99, "+1": 0.3, "0": 2.26}, "formation_energy_with_fermi_level_in_mid_gap_eV": 2.26, "growth_for_these_energies": {"favours_the_defect": "most", "chemical_potentials_from_elements_at_0_K_eV": {"O": -2.14}, "in_equilibrium_with": ["the phases into which the crystal would decompose, in its place", "elemental Bi", "solid Bi₂O₃ from the Materials Project"]}, "opposite_growth": {"chemical_potentials_from_elements_at_0_K_eV": {"O": -1.1}, "in_equilibrium_with": ["the phases into which the crystal would decompose, in its place", "O₂ gas at 1000 K and 1 bar"], "adds_to_formation_energy_eV": 1.04}, "capture_of_a_carrier": {"charge_before": 1, "captures": "hole", "zero_phonon_line_eV": 2.29, "relaxation_energy_eV": 1.45, "mean_phonon_energy_meV": 34, "huang_rhys_factor": 42.7, "classical_barrier_to_nonradiative_capture_eV": 0.12, "emission_peak_if_radiative_eV": 0.83, "emission_width_at_300_K_eV": 0.69}}, "ground_state": {"method": "r²SCAN", "program": "our DFT code", "energy_above_hull_meV_per_atom": 25, "magnetic_order": "none"}, "notes_on_the_results": {"notes": ["Aligned by the mean electrostatic potential, HSE06's valence-band top lies 0.55 eV below r²SCAN's, and its conduction-band bottom 0.21 eV above r²SCAN's, whose gap is 3.65 eV with the supercell's settings. These values leave out spin–orbit coupling, which narrows the ground state's gap by 0.59 eV. Unless it is said below, a deep level stays put while those edges move, so its depth changes by that edge's shift.", "The level (+2/0) takes more than one electron at once (negative U), and there the charge +1 lies 0.16 eV higher.", "At a charge of +2, one Ga atom nearby moves 1.0 Å away from the site, and then has 4 O at 1.80 to 2.01 Å. At a charge of 0, its 2 nearest Ga (at first 1.86 to 2.00 Å away) move by up to 0.1 Å outwards and 0.3 Å inwards.", "These energies put the crystal 25 meV per atom above its competing phases of other formulas, which is within the functional's error, so it is taken as level with them, which narrows the chemical potentials' range or fixes them.", "At a charge of +1 the defect can capture a hole from the valence-band top, which frees 2.29 eV. The atoms then move, by 9.5 amu^½ Å in mass-weighted distance, and give 1.45 eV to phonons, so the emission peaks at 0.83 eV. Of that relaxation, 0.31 eV is the correction for the cell's size, mostly for the ions' polarisation beyond it. The motion and its forces are only those within the cell. By the forces that set off that motion, the phonons' mean energy is 34 meV, and so the Huang–Rhys factor is 43. That makes the band 0.52 eV wide at half its height in the cold, and 0.69 eV at 300 K. The two states' parabolas cross 0.12 eV up, which is the classical barrier to capture without light. Any error in HSE06's gap passes into these energies. This capture is at the level (+2/+1), 2.29 eV above the valence-band top and 2.12 eV below the conduction-band bottom. That isn't among the levels above, since the state at a charge of +1 misses being stable by 0.16 eV where it comes nearest. In that state, with one unpaired electron and 38% of the atoms' spin on one Ga, its 2 nearest Ga (at first 1.86 to 2.00 Å away) move by up to 0.2 Å outwards. Stiff modes rule the phonons' mean energy, so the Huang–Rhys factor is a lower bound. The hole is taken from its band's edge, though by this method it first traps itself in this crystal, by 0.39 eV, which would lower the zero-phonon line by as much. In our tests in GaN, this method's emission peaks were 0.15 to 0.9 eV too low.", "No run was made at a negative charge, since the search stops where PBEsol shows no level of the defect's own for more electrons, so such a state isn't ruled out.", "O₂ is taken as no richer than at 1000 K and 1 bar, and all else is at 0 K. With the Fermi level less than 1.00 eV above the valence-band top its energy is below zero, so it would form until it had pushed the Fermi level back.", "The remaining notes are on the crystal's structure and ground state.", "The ground state's band edges weren't searched for again with spin–orbit coupling, so its gap with that may be too wide.", "Without spin–orbit coupling, a wide gap in r²SCAN of an oxide of Bi is typically within about 10% of the measured edge of absorption."]}, "run_times": {"this_property": ["Our DFT code, r²SCAN single point (80 atoms, 3×3×3 k-mesh): 11 s on 16 vCPUs (AMD EPYC).", "Our DFT code, HSE06 single point with band energies (80 atoms, 2×2×2 k-mesh, bands at 2 k-points): 6.7 min on 32 vCPUs (Intel Xeon).", "Our DFT code, r²SCAN single point with band energies (80 atoms, 3×3×3 k-mesh, bands at 4 k-points): 14 s on 16 vCPUs (AMD EPYC).", "Our DFT code, r²SCAN DFPT Γ-point phonons, permittivity and Born charges with their ground state (80 atoms, 3×3×3 k-mesh, further k-points of its own for the field's response): 8.0 min on 16 vCPUs (AMD EPYC).", "pydefect, finite-size charge corrections, 8 runs: 2 to 3 s each on 4 vCPUs (AMD EPYC), summing to 18 s.", "Its runs, timed or not, include those on the perfect crystal, and any on an element, but not those behind its hull of competing phases."]}}